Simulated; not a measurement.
{"formula": "SrCl2·6H2O", "space_group": "P321", "property": "electric field gradients and quadrupole couplings", "method": {"name": "r²SCAN+rVV10", "program": "dft", "known_error": "In our tests on 74 crystals, 83 quadrupole couplings of various elements lay typically 10% from the measured ones, and within 25% four times in five, though small ones can be far off."}, "notes": ["The gradients are for atoms at rest. Vzz is the tensor's principal value of largest size. A coupling is the size of eQVzz/h, for the isotope's tabulated quadrupole moment Q (Stone, IAEA, INDC(NDS)-0833, 2021). A site's number counts its element's sites in the structure's order.", "Our tests had no ²H. Where water or a CH₃, NH₃ or NH₄ group turns, a measured coupling is an average, and can be far smaller.", "The remaining notes are on the crystal's structure and ground state.", "The gap in r²SCAN+rVV10 is typically 20 to 30% too narrow, by our tests."], "caution": "Some of these results are doubtful; see the notes after them.", "values": {"sites": {"Sr": {"Vzz_1e21_V_per_m2": 0.47, "asymmetry": 0.0, "isotope": "87Sr", "quadrupole_coupling_size_MHz": 3.46, "highest_NQR_line_MHz": 0.576}, "O1": {"Vzz_1e21_V_per_m2": -15.0, "asymmetry": 0.74, "isotope": "17O", "quadrupole_coupling_size_MHz": 9.3, "highest_NQR_line_MHz": 2.57}, "O2": {"Vzz_1e21_V_per_m2": -13.5, "asymmetry": 0.81, "isotope": "17O", "quadrupole_coupling_size_MHz": 8.34, "highest_NQR_line_MHz": 2.28}, "H1": {"Vzz_1e21_V_per_m2": 3.83, "asymmetry": 0.14, "isotope": "2H", "quadrupole_coupling_size_MHz": 0.265, "highest_NQR_line_MHz": 0.208}, "H2": {"Vzz_1e21_V_per_m2": 3.67, "asymmetry": 0.11, "isotope": "2H", "quadrupole_coupling_size_MHz": 0.253, "highest_NQR_line_MHz": 0.197}, "Cl": {"Vzz_1e21_V_per_m2": -2.38, "asymmetry": 0.0, "Vzz_axis": "along c", "isotope": "35Cl", "quadrupole_coupling_size_MHz": 4.69, "highest_NQR_line_MHz": 2.35}}}, "structure": {"cell": {"a": 7.886, "c": 4.013}, "sites": [["Sr", "1a", 0, 0, 0], ["O", "3e", 0.3245, 0, 0], ["O", "3f", 0.7768, 0, 0.5], ["H", "6g", 0.0981, 0.4472, 0.0998], ["H", "6g", 0.1129, 0.7576, 0.5185], ["Cl", "2d", "1/3", "2/3", 0.4273]], "relaxed_in": "r²SCAN+rVV10", "starting_structure": "a measured one from the Crystallography Open Database"}, "ground_state": {"method": "r²SCAN+rVV10", "program": "dft", "energy_above_hull_meV_per_atom": 0, "magnetic_order": "none"}, "notes_on_the_results": {"notes": ["By Löwdin's projections, Cl's p orbital along the axis of Vzz holds 1.91 electrons, and the two across it 1.85 each on average. These counts move charge from anions to cations, so they compare only between sites with like neighbours, and to about 0.03 electron. In our tests an imbalance of under 0.2 electron followed the gradient poorly.", "Where the asymmetry is near 1, Vzz's sign and axis say little."]}, "run_times": {"this_property": ["r²SCAN+rVV10 single point with electric field gradients (21 atoms, 243 k-points): 6 s on 16 vCPUs (AMD EPYC).", "r²SCAN+rVV10 single point (21 atoms, 243 k-points): 7 s on 16 vCPUs (AMD EPYC).", "Together these used 3.5 vCPU-minutes."]}}